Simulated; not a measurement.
{"material": "amorphous SiO₂/largely crystalline HfO₂ with an oxide layer of Tm", "family": "dipole layers between amorphous silica and largely crystalline hafnia", "design": {"dopant": "Tm", "codopant": null, "share": 50}, "added_cations_1e14_per_cm2": {"Tm": 7.26}, "method": "Learned potentials made this structure. NEP89 quenched the two films, and PET-MAD relaxed them, and then, with every mass set to 25 u, melted the middle of the stack at 5000 K, held it at 3200 K for 4.5 ps, cooled it to 1400 K in 9 ps and then to 100 K, and relaxed it. r²SCAN in our DFT code at 500 eV (PAW, Γ point, dipole correction) then relaxed it for up to 12 steps, towards 0.12 eV/Å. Atoms tagged 0 stayed where the potentials put them, and those tagged 2 moved as one body. The undoped stacks' and crystalline oxides' values were calculated beforehand in our DFT code, with the same PAW files. A threshold shift is the vacuum step of a blank, which is the same stack with a layer of HfO₂, less this stack's. The learned potential is poor for open 4f shells, so it melted Lu in place of Tm, and only the DFT relaxation tells the two apart. There Tm is trivalent, with its 4f electrons held in the core, so their levels are left out of the gap.", "check_against_measurements": "This method missed its check: for six elements, differences between mean shifts were 0.32 V off, where 0.25 was allowed and predicting no change gives 0.44. That supports a large change's direction, and not its size. The other quantities are unchecked. No measured shift was compared for Tm.", "limits": "There is no silicon channel, gate metal or fixed charge, and the layer was put at the interface by hand. The potentials have no explicit long-range electrostatics. PET-MAD's energies favour large dipoles more than r²SCAN's do, so it probably exaggerates differences between layers. The slab's free faces can set its gap. The melt's height is fixed by an assumed volume for each oxide, which the added thickness mostly repeats.", "note": "This is one small glass. Its step scatters from glass to glass by 0.6 to 1.2 V, depending on the layer, so only the mean of many is a prediction. A state's shares are as our DFT code divides it among the atoms, and another division would give other shares.", "caution": "Some of these results are doubtful; see the notes after them.", "zero_of_the_shifts": "The blank only adds HfO₂ to HfO₂, which should shift nothing, yet its vacuum step lies 0.26 ± 0.05 V from that of the stack with no layer, for an unknown cause. So the zero of these shifts is unsure by about that much, and those from the blank were mostly more negative than the measured ones.", "threshold_shift_of_all_cells_V": {"mean": -0.266, "standard_error": 0.083, "cells": 126, "mean_from_the_stack_with_no_layer": -0.01}, "r2SCAN": {"vacuum_step_hafnia_less_silica_eV": 0.488, "slab_gap_eV": 3.317, "highest_filled_state_shares": {"Si": 0.0, "O": 0.96, "Hf": 0.04, "Tm": 0.0}, "lowest_empty_state_shares": {"Si": 0.27, "O": 0.7, "Hf": 0.0, "Tm": 0.03}, "threshold_shift_V": -1.962, "largest_force_left_eV_per_angstrom": 0.037, "dopants": {"Tm": {"effective_coordination_number": 4.8, "oxygen_bond_angstrom": 2.17, "share_of_its_oxygens_on_Si": 0.43, "share_of_its_oxygens_on_Hf": 0.57}}, "Si_O_Si_bridges": 43, "oxygens_on_one_Si": 10, "O_O_bonds": 0}, "structure_from_the_learned_potentials": {"cell_angstrom": [10.5, 10.5, 29.0], "elements": "Si Si O O O O O Si O O Si O O O Si O O O Si O O Si Si O O O O Si O O O O Si O Si O Si O Si O O O O O Si O Si Si Si O O Si Si O O O O O O Si O O O O O Si O Si Si O Si O O O O Hf O Hf Hf Hf O O O O O O Hf Hf Hf O O O Hf Hf Hf O O O O O Hf O O O O Hf Hf O O Hf O Hf O O O Hf Hf O O O Hf Hf O O Hf O Hf Hf O Hf O Hf O O O O O O O O O O O O O O Tm O O O O Tm Tm O Tm O O Tm O Tm O O Tm Tm", "tags": "00011101010000001100100100011011000111101101111110000000010110110001011022212212211211211212211211212222111122221212121212111122212211111111222211111111111111111111", "positions_angstrom": [[7.484, 8.54, 6.139], [7.099, 0.85, 6.128], [1.597, 6.34, 5.797], [6.305, 1.175, 11.956], [8.33, 2.152, 10.54], [0.21, 8.858, 11.336], [4.735, 9.194, 8.806], [1.831, 8.912, 11.584], [6.748, 2.186, 5.261], [0.164, 0.934, 11.029], [2.865, 2.581, 6.264], [6.34, 3.605, 7.372], [8.898, 7.745, 6.186], [1.711, 3.65, 5.827], [1.023, 4.974, 6.438], [5.766, 0.5, 7.027], [2.47, 7.548, 12.231], [5.788, 3.769, 11.736], [5.43, 6.338, 5.903], [4.28, 2.982, 5.624], [7.997, 4.014, 13.68], [6.027, 9.98, 8.278], [9.657, 0.68, 7.958], [10.054, 3.319, 11.836], [5.428, 6.012, 7.518], [2.886, 7.628, 7.754], [1.308, 4.886, 8.04], [2.423, 6.036, 11.653], [1.497, 6.054, 10.315], [9.919, 5.189, 6.247], [6.651, 0.281, 9.525], [2.77, 4.526, 15.169], [6.574, 5.019, 8.155], [10.076, 2.051, 8.752], [5.82, 3.424, 5.831], [1.381, 3.064, 10.087], [7.4, 0.87, 10.83], [1.815, 5.238, 12.908], [2.34, 3.071, 15.762], [6.456, 7.503, 5.473], [3.869, 2.212, 12.337], [9.653, 4.789, 9.74], [7.07, 8.876, 7.687], [2.524, 8.928, 10.136], [4.92, 4.627, 10.656], [6.268, 5.007, 9.754], [1.761, 5.616, 14.537], [5.426, 2.381, 12.622], [9.856, 10.086, 10.692], [3.097, 2.569, 7.864], [2.08, 8.963, 5.668], [1.762, 10.338, 6.498], [2.645, 7.499, 6.149], [8.332, 1.097, 7.148], [2.472, 10.2, 7.942], [7.482, 9.965, 5.327], [10.321, 6.966, 8.197], [8.231, 6.464, 11.886], [4.007, 6.961, 5.46], [0.303, 5.731, 9.24], [5.824, 2.499, 14.154], [2.395, 1.121, 5.743], [9.548, 9.998, 9.096], [3.811, 4.034, 9.646], [0.201, 0.15, 6.827], [9.241, 6.435, 7.076], [7.943, 5.784, 7.767], [10.241, 2.449, 10.409], [3.154, 8.936, 8.676], [8.358, 10.089, 11.432], [2.436, 3.488, 9.018], [5.884, 4.93, 5.175], [5.546, 4.194, 21.808], [5.549, 7.694, 21.802], [8.074, 0.701, 22.003], [0.714, 7.706, 19.592], [8.071, 7.699, 22.0], [4.29, 0.694, 23.386], [6.792, 0.564, 18.662], [9.54, 4.196, 23.398], [2.82, 7.691, 21.993], [6.262, 1.921, 16.855], [4.554, 4.036, 18.96], [0.299, 0.707, 21.804], [1.305, 2.392, 14.656], [1.755, 5.976, 20.172], [4.291, 4.192, 23.391], [4.814, 0.523, 16.256], [2.185, 4.413, 18.911], [5.58, 2.446, 23.766], [9.654, 2.437, 19.975], [0.296, 4.194, 21.815], [9.54, 7.697, 23.387], [7.855, 7.647, 19.385], [9.139, 4.45, 19.955], [3.14, 2.44, 23.82], [8.384, 7.382, 17.48], [8.668, 0.789, 18.292], [0.332, 9.449, 23.749], [6.074, 6.991, 18.261], [1.708, 9.445, 22.282], [0.298, 7.693, 21.804], [2.824, 0.697, 21.995], [3.141, 9.442, 23.807], [9.578, 6.455, 19.792], [2.638, 10.426, 18.738], [4.573, 2.487, 20.134], [2.948, 5.726, 17.652], [8.39, 5.952, 23.819], [9.543, 0.698, 23.389], [5.551, 0.704, 21.806], [1.704, 2.444, 22.294], [3.09, 10.035, 16.862], [5.58, 9.445, 23.753], [6.589, 2.204, 20.052], [6.956, 5.947, 22.291], [7.099, 3.326, 15.479], [8.072, 4.198, 22.012], [6.22, 9.781, 17.08], [3.142, 5.947, 23.817], [6.257, 5.038, 18.336], [6.959, 9.449, 22.29], [2.504, 2.592, 20.08], [9.505, 8.958, 19.601], [10.055, 0.407, 19.82], [8.058, 4.05, 18.325], [4.289, 7.692, 23.381], [1.704, 5.942, 22.294], [8.393, 9.448, 23.818], [2.892, 7.57, 17.109], [0.33, 5.949, 23.765], [6.956, 2.448, 22.296], [1.342, 9.651, 20.23], [0.2, 4.405, 18.649], [6.977, 9.497, 19.981], [8.558, 7.941, 14.853], [7.223, 5.731, 20.159], [6.491, 5.04, 16.309], [0.813, 7.728, 17.522], [4.466, 0.919, 18.845], [8.392, 2.447, 23.825], [5.58, 5.946, 23.758], [0.332, 2.444, 23.768], [2.82, 4.193, 22.009], [4.446, 10.374, 14.424], [9.026, 2.79, 15.793], [10.007, 2.562, 17.694], [4.474, 7.795, 15.935], [0.213, 5.304, 14.965], [4.018, 5.746, 11.404], [2.914, 8.426, 18.905], [3.982, 8.354, 13.988], [9.897, 7.026, 16.131], [2.093, 7.134, 14.981], [2.84, 1.149, 13.711], [0.841, 0.805, 18.348], [1.726, 3.135, 17.226], [6.606, 7.732, 16.174], [5.95, 7.912, 13.693], [10.006, 3.491, 13.994], [3.583, 2.066, 15.661], [2.297, 9.904, 12.719], [8.157, 4.493, 11.522], [7.826, 8.103, 12.921]]}, "structure_after_r2SCAN": {"cell_angstrom": [10.5, 10.5, 29.0], "elements": "Si Si O O O O O Si O O Si O O O Si O O O Si O O Si Si O O O O Si O O O O Si O Si O Si O Si O O O O O Si O Si Si Si O O Si Si O O O O O O Si O O O O O Si O Si Si O Si O O O O Hf O Hf Hf Hf O O O O O O Hf Hf Hf O O O Hf Hf Hf O O O O O Hf O O O O Hf Hf O O Hf O Hf O O O Hf Hf O O O Hf Hf O O Hf O Hf Hf O Hf O Hf O O O O O O O O O O O O O O Tm O O O O Tm Tm O Tm O O Tm O Tm O O Tm Tm", "tags": "00011101010000001100100100011011000111101101111110000000010110110001011022212212211211211212211211212222111122221212121212111122212211111111222211111111111111111111", "positions_angstrom": [[7.484, 8.54, 6.139], [7.099, 0.85, 6.128], [1.597, 6.34, 5.797], [6.286, 1.185, 11.912], [8.317, 2.173, 10.493], [0.181, 8.86, 11.301], [4.735, 9.194, 8.806], [1.799, 8.912, 11.561], [6.748, 2.186, 5.261], [0.155, 0.953, 11.013], [2.865, 2.581, 6.264], [6.34, 3.605, 7.372], [8.898, 7.745, 6.186], [1.711, 3.65, 5.827], [1.023, 4.974, 6.438], [5.766, 0.5, 7.027], [2.447, 7.555, 12.187], [5.785, 3.765, 11.678], [5.43, 6.338, 5.903], [4.28, 2.982, 5.624], [8.002, 4.134, 13.6], [6.027, 9.98, 8.278], [9.657, 0.68, 7.958], [10.04, 3.349, 11.792], [5.428, 6.012, 7.518], [2.886, 7.628, 7.754], [1.308, 4.886, 8.04], [2.385, 6.037, 11.644], [1.477, 6.055, 10.295], [9.919, 5.189, 6.247], [6.658, 0.287, 9.504], [2.844, 4.627, 15.087], [6.574, 5.019, 8.155], [10.076, 2.051, 8.752], [5.82, 3.424, 5.831], [1.384, 3.056, 10.071], [7.393, 0.901, 10.805], [1.734, 5.271, 12.891], [2.4, 3.175, 15.68], [6.456, 7.503, 5.473], [3.859, 2.233, 12.274], [9.649, 4.741, 9.671], [7.07, 8.876, 7.687], [2.507, 8.926, 10.119], [4.896, 4.637, 10.641], [6.243, 5.036, 9.739], [1.777, 5.695, 14.521], [5.412, 2.394, 12.58], [9.853, 10.108, 10.673], [3.097, 2.569, 7.864], [2.08, 8.963, 5.668], [1.762, 10.338, 6.498], [2.645, 7.499, 6.149], [8.332, 1.097, 7.148], [2.472, 10.2, 7.942], [7.482, 9.965, 5.327], [10.321, 6.966, 8.197], [8.284, 6.525, 11.682], [4.007, 6.961, 5.46], [0.287, 5.721, 9.233], [5.854, 2.553, 14.087], [2.395, 1.121, 5.743], [9.546, 9.994, 9.079], [3.803, 4.081, 9.593], [0.201, 0.15, 6.827], [9.241, 6.435, 7.076], [7.943, 5.784, 7.767], [10.233, 2.473, 10.396], [3.154, 8.936, 8.676], [8.356, 10.133, 11.398], [2.429, 3.5, 9.008], [5.884, 4.93, 5.175], [5.542, 4.289, 21.658], [5.545, 7.79, 21.652], [8.07, 0.796, 21.852], [0.687, 7.792, 19.481], [8.067, 7.794, 21.849], [4.286, 0.789, 23.236], [6.822, 0.658, 18.516], [9.536, 4.292, 23.247], [2.816, 7.786, 21.842], [6.283, 2.012, 16.737], [4.557, 4.13, 18.822], [0.295, 0.802, 21.654], [1.33, 2.52, 14.598], [1.761, 6.089, 20.035], [4.287, 4.287, 23.241], [4.837, 0.586, 16.152], [2.208, 4.526, 18.808], [5.576, 2.541, 23.615], [9.659, 2.526, 19.826], [0.291, 4.289, 21.664], [9.536, 7.792, 23.236], [7.85, 7.747, 19.264], [9.141, 4.532, 19.814], [3.136, 2.535, 23.67], [8.428, 7.536, 17.358], [8.692, 0.882, 18.148], [0.327, 9.544, 23.598], [6.101, 7.078, 18.123], [1.704, 9.54, 22.131], [0.294, 7.788, 21.654], [2.82, 0.792, 21.845], [3.137, 9.537, 23.656], [9.574, 6.545, 19.648], [2.658, 10.534, 18.607], [4.587, 2.565, 19.973], [2.938, 5.846, 17.538], [8.386, 6.047, 23.669], [9.539, 0.793, 23.239], [5.546, 0.799, 21.656], [1.7, 2.539, 22.144], [3.075, 10.133, 16.718], [5.575, 9.54, 23.603], [6.596, 2.301, 19.884], [6.952, 6.042, 22.141], [7.106, 3.417, 15.414], [8.067, 4.293, 21.861], [6.254, 9.861, 16.932], [3.137, 6.042, 23.667], [6.271, 5.125, 18.222], [6.954, 9.544, 22.139], [2.526, 2.661, 19.938], [9.495, 9.052, 19.478], [10.069, 0.488, 19.68], [8.081, 4.147, 18.155], [4.284, 7.787, 23.231], [1.699, 6.037, 22.143], [8.388, 9.543, 23.667], [2.95, 7.706, 17.054], [0.326, 6.044, 23.615], [6.952, 2.543, 22.146], [1.35, 9.742, 20.073], [0.222, 4.494, 18.534], [6.976, 9.596, 19.837], [8.568, 7.998, 14.707], [7.221, 5.805, 20.011], [6.495, 5.156, 16.187], [0.879, 7.914, 17.43], [4.489, 1.021, 18.647], [8.388, 2.542, 23.675], [5.575, 6.041, 23.608], [0.328, 2.539, 23.618], [2.816, 4.288, 21.858], [4.454, 10.446, 14.305], [9.02, 2.839, 15.666], [10.045, 2.647, 17.569], [4.503, 7.896, 15.824], [0.25, 5.371, 14.996], [3.98, 5.73, 11.409], [3.048, 8.566, 18.814], [4.005, 8.407, 13.89], [9.961, 7.199, 16.033], [2.094, 7.227, 14.89], [2.802, 1.181, 13.669], [0.852, 0.898, 18.211], [1.784, 3.242, 17.136], [6.636, 7.778, 16.058], [5.956, 7.926, 13.536], [10.022, 3.598, 13.948], [3.619, 2.15, 15.557], [2.254, 9.924, 12.672], [8.124, 4.53, 11.476], [7.835, 8.148, 12.781]]}, "notes_on_the_results": {"known_limit": "Where our DFT code holds a lanthanide's 4f shell in the core, it uses pslibrary's PAW files with an added f projector. That projector was set by agreement with VASP, so a repeat in VASP isn't wholly independent. "}, "run_times": ["melt and quench of 2 cells with the learned potential PET-MAD, 64 runs (164 atoms): 2,026 to 4,630 s each on 4 vCPUs (AMD EPYC, Intel Xeon).", "r²SCAN relaxation in our DFT code, 127 runs (164 atoms): 117 to 1,345 s each on 16 vCPUs (AMD EPYC, Intel Xeon).", "HSE06 single point in our DFT code, 4 runs (164 atoms): 503 to 930 s each on 16 vCPUs (AMD EPYC, Intel Xeon)."]}